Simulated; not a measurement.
{"formula": "Pt7Cu", "space_group": "Fm-3m", "property": "vacancy", "of": {"defect": "Pt vacancy", "site": ["Pt", "4a", 0, 0, 0], "charge": 0}, "method": {"name": "r²SCAN supercell, relaxed in a fixed cell", "program": "dft", "known_error": "In 25 pure metals the vacancy's energy was 0.3 eV from the measured one on average and up to 1.1 eV off; no alloy or metallic compound was checked, and of magnetic compounds only two oxides, whose O vacancies were 0.3 and 0.9 eV too high."}, "notes": ["It is in a supercell of 48 atoms that repeats every 9.6 Å.", "In the compound the chemical potential of Pt is at most its element's, and wherever it is lower, the vacancy costs less by as much.", "An element's sites are numbered in the order in which the structure lists them.", "The values leave out spin–orbit coupling."], "values": {"formation_energy_with_its_atom_put_in_its_element_eV": 0.93, "the_same_with_no_atom_moved_eV": 1.31, "element_as": "fcc Pt (space group Fm-3m)", "change_of_net_moment_muB": 0.0}, "structure": {"cell": {"a": 7.806}, "sites": [["Pt", "4a", 0, 0, 0], ["Pt", "24d", 0, 0.25, 0.25], ["Cu", "4b", 0.5, 0.5, 0.5]], "relaxed_in": "r²SCAN", "starting_structure": "a measured one from the Crystallography Open Database"}, "ground_state": {"method": "r²SCAN", "program": "dft", "energy_above_hull_meV_per_atom": 0, "magnetic_order": "none"}, "notes_on_the_results": {"notes": ["Of the sites that DFT relaxed, the cheapest is Pt1.", "Relaxing moves the nearest atoms: 12 Pt by 0.07 Å inwards on average.", "A learned potential (PET-OMat) gave DFT its first guesses, and found no other low minimum by pushing the atoms around this vacancy. Also relaxed: Pt2, 0.07 eV higher (its largest move is Pt's 0.09 Å)."]}, "run_times": {"this_property": ["The learned potential PET-OMat, relaxations of a supercell with a vacancy (47 atoms, 2 defect positions): 20 s on 16 vCPUs (Intel Xeon).", "r²SCAN relaxation in a fixed cell, 3 runs (3×3×3 k-mesh): from 99 s (47 atoms, 3 steps) to 3.9 min (47 atoms, 4 steps) on 16 vCPUs, summing to 8.0 min.", "r²SCAN single point, 8 runs (47 atoms): from 31 s (3×3×3 k-mesh) to 11 min (6×6×6 k-mesh) on 16 vCPUs, summing to 30 min.", "r²SCAN single point, 2 runs (8 atoms): 11 s (162 k-points) and 62 s (1,296 k-points) on 4 vCPUs (AMD EPYC).", "Together these used 10 vCPU-hours.", "Its runs, timed or not, include those on the perfect crystal, but not any shared ones behind its element's energy."]}}